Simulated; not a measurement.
{"formula": "C10H15N3O2", "space_group": "P2/c", "property": "spin–orbit splittings at the band edges", "method": {"name": "r²SCAN with spin–orbit coupling", "program": "dft", "known_error": "In our tests on 11 semiconductors with no atom heavier than tellurium, r²SCAN's split-off energies were typically 5% under the measured ones (in Carrier and Wei, arXiv:cond-mat/0403409), while its gaps are usually too narrow, and its spin splittings have had only one test against measurement (Sakano et al., arXiv:1205.3005)."}, "notes": ["The bands, and so the gap, were made self-consistent with spin–orbit coupling, with no atom moved.", "The crystal has an inversion, which with time reversal keeps every level twofold, so no band's spins are split.", "Coordinates of k are in the reciprocal axes of the conventional cell."], "caution": "The crystal's structure or ground state is in some doubt; see the notes after the results.", "values": {"r²SCAN_gap_without_the_coupling_eV": 1.61, "r²SCAN_gap_with_the_coupling_eV": 1.61, "valence_top_at": "zone-boundary point k = (0.5, 0, 0)", "conduction_bottom_at": "zone-boundary point k = (0.5, 0, 0)", "valence_spin_splitting_meV": 0, "valence_spin_splitting_coefficient_α_eV_Å": 0, "conduction_spin_splitting_meV": 0, "conduction_spin_splitting_coefficient_α_eV_Å": 0}, "structure": {"cell": {"a": 4.988, "b": 9.024, "c": 11.368, "beta": 104.26}, "sites": [["C", "2e", 0, 0.0242, 0.25], ["C", "2e", 0, 0.714, 0.25], ["C", "4g", 0.1415, 0.05, 0.6775], ["C", "4g", 0.1439, 0.2057, 0.6736], ["C", "4g", 0.423, 0.1961, 0.5226], ["C", "4g", 0.4585, 0.3056, 0.052], ["H", "2e", 0, 0.1448, 0.25], ["H", "4g", 0.2508, -0.0113, 0.6223], ["H", "4g", 0.2673, 0.3861, 0.5976], ["H", "4g", 0.2784, 0.1209, 0.4628], ["H", "4g", 0.3132, 0.3812, -0.0062], ["H", "4g", 0.3454, 0.2484, 0.1092], ["H", "4g", 0.3775, 0.3699, 0.3884], ["H", "4g", 0.4123, 0.1274, 0.922], ["O", "4g", 0.1045, 0.4878, 0.1776], ["N", "2e", 0, 0.5588, 0.25], ["N", "4g", 0.2803, 0.2741, 0.6006]], "relaxed_in": "r²SCAN+rVV10", "starting_structure": "a measured one from the Crystallography Open Database"}, "ground_state": {"method": "r²SCAN+rVV10", "program": "dft", "energy_above_hull_meV_per_atom": 248, "magnetic_order": "none"}, "notes_on_the_results": {"notes": ["Without the coupling, neither edge is a threefold level that lies clear of the other bands, so no split-off energy is given.", "The remaining notes are on the crystal's structure and ground state.", "Its volume ends 5% smaller than in the measured structure from which it began. The calculation leaves out thermal and zero-point expansion.", "In our tests on crystals of molecules, so narrow a gap in r²SCAN+rVV10 was typically 25 to 40% narrower than HSE06's, which may itself be too narrow."]}, "run_times": {"this_property": ["r²SCAN single point, 2 runs (60 atoms): 7 s (20 k-points) and 14 s (90 k-points) on 16 vCPUs.", "r²SCAN single point with band energies, 2 runs (60 atoms, 20 k-points): 9 s (bands at 22 k-points) and 21 s (bands at 75 k-points) on 16 vCPUs (AMD EPYC).", "r²SCAN+SOC single point with band energies (60 atoms, 20 k-points, with a search for the band edges over many further k-points): 21 s on 16 vCPUs (AMD EPYC).", "Together these used 19 vCPU-minutes."]}}